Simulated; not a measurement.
{"formula": "Sc3S4", "space_group": "C2/m", "property": "plasma frequency and Fermi velocity", "method": {"name": "r²SCAN", "program": "The DFT code and BoltzTraP2 26.3.1", "known_error": "In our tests on 28 metals, its plasma frequencies missed the measured ones by 13% in the median and were mostly too high, most of all in the magnets Fe and FeSn, at 1.7 and 2.6 times the measured."}, "notes": ["BoltzTraP2 interpolated the bands from 1074 irreducible k-points. The sums over the Fermi surface are at 300 K, without spin–orbit coupling. The plasma frequency is Drude's, unscreened. All electrons are taken to have one mean free path λ, which isn't calculated. Correlations that make electrons heavier are left out."], "caution": "The crystal's structure or ground state is in some doubt; see the notes after the results.", "structure": {"cell": {"a": 13.628, "b": 3.684, "c": 6.433, "beta": 117}, "sites": [["Sc", "2a", 0, 0, 0], ["Sc", "4i", 0.2656, 0, 0.2767], ["S", "4i", 0.1242, 0, 0.444], ["S", "4i", 0.3658, 0, 0.0141]], "relaxed_in": "r²SCAN", "starting_structure": "a calculated one from the Alexandria database"}, "values": {"plasma_frequency_eV": 2.13, "rms_fermi_velocity_1e5_m_per_s": 3.03, "resistivity_times_mean_free_path_1e-16_ohm_m2": 35.3, "lowest_plasma_frequency_eV": 0.94, "highest_plasma_frequency_eV": 2.85, "resistivity_times_mean_free_path_along_best_axis_1e-16_ohm_m2": 19.7, "resistivity_times_mean_free_path_along_worst_axis_1e-16_ohm_m2": 151}, "ground_state": {"method": "r²SCAN", "program": "dft", "energy_above_hull_meV_per_atom": 45, "magnetic_order": "none"}, "notes_on_the_results": {"notes": ["The plasma frequency is 2.85 eV along b, 2.16 at 4° from c and 0.94 at 4° from the normal to the bc plane, with a root mean square of 2.13. On their own k-mesh, these sums have 0.39 states per eV and atom at the Fermi level.", "The resistivity times λ is 19.7 × 10⁻¹⁶ Ω m² along b, 36.2 at 2° from c and 151 at 2° from the normal to the bc plane, with a harmonic mean of 35.3.", "The remaining notes are on the crystal's structure and ground state.", "The crystal lies 45 meV per atom above another structure of this formula, one built by analogy with a form of Sc₃Se₂S₂, in space group C2/m too but with its atoms arranged differently."]}, "run_times": {"this_property": ["r²SCAN single point with band energies, 5 runs (7 atoms, 324 k-points): from 6 s (bands at 146 k-points) to 12 s (bands at 1,074 k-points) on 16 vCPUs (AMD EPYC), summing to 42 s.", "BoltzTraP2, band interpolation and Boltzmann transport, 3 runs (7 atoms, 2 bands): from 2 s (414 irreducible k-points) to 6 s (1,074 irreducible k-points) on 4 vCPUs (AMD EPYC), summing to 11 s.", "Together these used 12 vCPU-minutes."]}}